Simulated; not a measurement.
{"formula": "TlBiCd2O6", "space_group": "P2_1/c", "property": "relaxed structure and formation energy", "method": {"name": "r²SCAN", "program": "dft", "known_error": "On oxides and halides in our tests, it missed measured formation enthalpies by 0.07 eV per atom and volumes by 1% on average. Its competing phases and elements may have used any of our builds. Put on one zero, their energies agreed within 0.13 meV per atom in nine of ten, but about one magnetic run in fifty ended in another state."}, "notes": ["A learned potential took the relaxation's first steps, and DFT finished it. No distortion of lower symmetry was looked for, except any that an order of spins or orbitals brings, so the crystal may be unstable against one.", "The values with spin–orbit coupling rest on a further run, with no atom moved. All the others leave it out. In our tests on four compounds of Pb, formation energies lay 0.12 eV per atom below measured enthalpies on average without the coupling, and 0.03 below with it.", "The hull is built from a list of measured and predicted phases of these elements, in the same method. Most of those were relaxed by a learned potential and then loosely by DFT, which in a few left the potential's cell as it was.", "Without spin–orbit coupling, which lowers free atoms of Tl, Pb, Bi and Po, the cohesive energy is too high.", "A label such as O1 counts that element's sites, in the structure's order.", "The gap of an oxide of Zn, Cd, In or tetravalent Sn in r²SCAN is often half the real one."], "caution": "Some of these results are doubtful; see the notes after them.", "structure": {"cell": {"a": 5.648, "b": 5.756, "c": 9.999, "beta": 123.96}, "sites": [["Tl", "2a", 0, 0, 0], ["Bi", "2d", 0.5, 0, 0.5], ["Cd", "4e", 0.2307, 0.0455, 0.7397], ["O", "4e", 0.1319, 0.1796, 0.4454], ["O", "4e", 0.2371, 0.7022, 0.4145], ["O", "4e", 0.3923, 0.0841, 0.2653]], "relaxed_in": "r²SCAN", "before_relaxation": {"source": "a calculated one from the Alexandria database", "space_group": "P2_1/c", "cell": {"a": 5.756, "b": 5.837, "c": 10.183, "beta": 123.9}, "sites": [["Tl", "2a", 0, 0, 0], ["Bi", "2d", 0.5, 0, 0.5], ["Cd", "4e", 0.2301, 0.0424, 0.7372], ["O", "4e", 0.1315, 0.1792, 0.4479], ["O", "4e", 0.2313, 0.7024, 0.4113], ["O", "4e", 0.392, 0.0876, 0.2652]]}}, "values": {"formation_energy_eV_per_atom": -1.035, "energy_above_hull_meV_per_atom": 21, "cohesive_energy_eV_per_atom": 3.39, "band_gap_eV": 0.06, "gap_is_direct": false, "least_direct_gap_eV": 0.07, "density_g_per_cm3": 9.04, "volume_Å3_per_atom": 13.48, "magnetic_order": "none", "formation_energy_with_spin_orbit_eV_per_atom": -0.977, "band_gap_with_spin_orbit_eV": 0.06, "least_direct_gap_with_spin_orbit_eV": 0.07, "dimensions_of_bonding": 3, "is_polar": false, "nearest_neighbours_Å": {"Bi–O": 2.1, "Tl–O": 2.17, "Cd–O": 2.24}, "neighbours": {"Tl": "6 O (2 at 2.17, 2 at 2.27 and 2 at 2.37 Å) [TlO₆ octahedron, angles 82 to 98°]", "Bi": "6 O (2 at 2.10, 2 at 2.11 and 2 at 2.13 Å) [BiO₆ octahedron, angles 86 to 94°]", "Cd": "7 O (4 at 2.24 to 2.28 and 3 at 2.63 to 2.89 Å) [1 more O at 3.19 Å]", "O1": "1 Bi at 2.10 Å, 1 Tl at 2.17 Å and 3 Cd (1 at 2.25, 1 at 2.78 and 1 at 2.89 Å)", "O2": "1 Bi at 2.11 Å, 2 Cd at 2.24 and 2.63 Å and 1 Tl at 2.27 Å", "O3": "1 Bi at 2.13 Å, 2 Cd at 2.28 Å and 1 Tl at 2.37 Å"}, "shortest_distances_of_other_pairs_Å": {"Tl–Cd": 3.29, "Bi–Cd": 3.39, "Cd–Cd": 3.96}, "lowest_mixture_of_other_formulas": [{"formula": "Bi2Cd4O9", "space_group": "P-3c1", "share_of_atoms": 0.75, "formation_energy_eV_per_atom": -1.134, "structure_is_from": "Alexandria"}, {"formula": "Tl2O3", "space_group": "Ia-3", "share_of_atoms": 0.25, "formation_energy_eV_per_atom": -0.783, "structure_is_from": "the Materials Project"}], "energy_above_that_mixture_meV_per_atom": 11}, "notes_on_the_results": {"notes": ["With a gap as narrow as this crystal's, r²SCAN can put the wrong valley lowest, as it does in Ge.", "Through its 6 O, Tl shares faces with 2 Cd, edges with 2 Cd, and corners with 6 Bi and 4 Cd. Through its 6 O, Bi shares edges with 6 Cd, and corners with 6 Tl and 2 Cd. Through its 7 O, Cd shares a face with 1 Tl, edges with 1 Tl, 3 Bi and 3 Cd, and corners with 2 Tl, 1 Bi and 4 Cd.", "The formation energy is relative to hcp Tl, rhombohedral Bi, hcp Cd and O₂ molecules.", "The crystal lies 21 meV per atom above another structure of this formula, one from our own calculations in space group R3. That structure has a formation energy of −1.057 eV per atom and 14.0 Å³ per atom, and is listed with 10 atoms in its primitive cell. On its own mesh of k-points, that structure's gap is 0.2 eV in r²SCAN (a full calculation, which looks between those k-points, may find it up to 1 eV narrower, or closed).", "No lower state came from starting with parallel spins.", "The band gap is indirect, from a point near k = (0.02, 0, 0.05) to Γ. At their nearest, the two edges' k-points lie 0.05 Å⁻¹ apart. The least direct gap lies at Γ. Here k is in the reciprocal axes of the conventional cell.", "Spin–orbit coupling changes the gap by at most a third, and on average narrows the direct gaps by under a third of the least one, so the bands are taken not to be inverted by it."]}, "run_times": {"relaxation_and_ground_state": ["The learned potential PET-MAD, first guess at the structure, which DFT may not use (20 atoms): 19 s on 4 vCPUs (AMD EPYC).", "r²SCAN single point, 3 runs (20 atoms): from 17 s (72 k-points, light settings) to 34 s (36 k-points, spin-polarised) on 4 vCPUs (Intel Xeon), summing to 82 s.", "r²SCAN single point, 3 runs (20 atoms): from 13 s (72 k-points, spin-polarised, light settings) to 26 s (350 k-points) on 16 vCPUs (Intel Xeon), summing to 54 s.", "r²SCAN relaxation (20 atoms, 150 k-points, 6 steps): 51 s on 16 vCPUs (Intel Xeon).", "r²SCAN single point with band energies, 3 runs (20 atoms, 180 k-points): from 14 s (bands at 5 k-points) to 38 s (bands at 256 k-points) on 16 vCPUs (Intel Xeon), summing to 71 s.", "r²SCAN+SOC single point with band energies, 2 runs (20 atoms, 96 k-points): 41 s (with a search for the band edges over many further k-points) and 80 s (bands at 14 k-points) on 16 vCPUs (Intel Xeon).", "Together these used 86 vCPU-minutes."]}}